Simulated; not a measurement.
{"material": "amorphous SiO₂/largely crystalline HfO₂ with an oxide layer of 50% Sc and 50% W", "family": "dipole layers between amorphous silica and largely crystalline hafnia", "design": {"dopant": "W", "codopant": "Sc", "share": 50}, "added_cations_1e14_per_cm2": {"Sc": 3.63, "W": 3.63}, "method": "Learned potentials made this structure. NEP89 quenched the two films, and PET-MAD relaxed them, and then, with every mass set to 25 u, melted the middle of the stack at 5000 K, held it at 3200 K for 4.5 ps, cooled it to 1400 K in 9 ps and then to 100 K, and relaxed it. r²SCAN in our DFT code at 500 eV (PAW, Γ point, dipole correction) then relaxed it for up to 12 steps, towards 0.12 eV/Å. Atoms tagged 0 stayed where the potentials put them, and those tagged 2 moved as one body. The undoped stacks' and crystalline oxides' values were calculated beforehand in our DFT code, with the same PAW files. A threshold shift is the vacuum step of a blank, which is the same stack with a layer of HfO₂, less this stack's.", "check_against_measurements": {"summary": "This method missed its check against measured shifts twice. At first, against the stack with no layer, only three of La, Al, Y, Mg and Sc had the right sign, where four were asked. The blank was brought in after that, and Ti, Ta, Sr and three lanthanides were tried, the last with Y standing in for them in the melt. Differences between layers were then 0.32 V off (root mean square), where 0.25 was allowed and predicting no change gives 0.44. Against the blank, ten of the 11 shifts were too negative, and two of the three measured as positive weren't reproduced. The most negative shift was about twice the largest reported for it, and for the four new elements with negative measured shifts, differences were no better than predicting none. So the check supports a large change's direction, and not its size. Most measured doses are unknown, and two values are inferred from abstracts. The other elements, and the gap, thickness and energy, are unchecked.", "properties": {"threshold shift": {"bar": "missed, with differences between layers 0.32 V off, where 0.25 was allowed and predicting no change gives 0.44, and two of three measured positive shifts not reproduced", "least_change_taken_as_resolved": "0.75 V"}}}, "limits": "There is no silicon channel, gate metal or fixed charge, and the layer was put at the interface by hand. The potentials have no explicit long-range electrostatics. PET-MAD's energies favour large dipoles more than r²SCAN's do, so it probably exaggerates differences between layers. The slab's free faces can set its gap. The melt's height is fixed by an assumed volume for each oxide, which the added thickness mostly repeats.", "zero_of_the_shifts": "The blank only adds HfO₂ to HfO₂, which should shift nothing, yet its vacuum step lies 0.26 ± 0.05 V from that of the stack with no layer, for an unknown cause. So the zero of these shifts is unsure by about that much, and those from the blank were mostly more negative than the measured ones. This layer's mean shift is negative from the blank and positive from the stack with no layer, so the calculation doesn't show which way it moves a threshold.", "cells": 128, "threshold_shift_V": {"mean": -0.121, "standard_error": 0.074}, "added_thickness_angstrom": {"mean": 3.28, "standard_error": 0.026}, "slab_gap_r2SCAN_plus_HSE06_opening_eV": {"mean": 4.091, "standard_error": 0.043}, "energy_per_cation_from_crystalline_oxide_eV": {"mean": 0.094, "standard_error": 0.035}, "single_cells_shifts_V": [2.51, -0.41, -0.75, -0.95, -0.68, 0.64, 0.72, 0.53, 0.7, 0.29, -0.78, -0.47, -0.42, -0.12, 1.65, -0.28, 0.38, -0.48, -0.09, 0.34, -1.46, 0.24, -0.59, 0.15, 0.45, 1.05, -1.45, -0.06, -1.19, -0.32, -1.37, -0.99, -0.45, -0.37, 1.04, -0.63, -0.67, -2.41, -0.68, 0.14, -1.5, 0.84, -0.27, -0.31, -1.32, 0.07, 0.55, 0.53, 0.07, 1.56, -0.2, 0.26, -1.0, 0.67, -0.58, 0.3, -0.58, -0.54, 0.95, -1.18, -0.86, -1.45, 0.51, -0.83, -0.48, -0.73, 0.52, 0.82, -0.46, -1.43, 0.84, 1.69, 0.2, -0.56, -0.25, -1.06, 0.2, -0.72, 0.38, -0.68, 0.36, 0.04, 1.47, 0.99, -0.16, 0.06, 0.55, -0.78, -0.67, 0.6, 0.69, -0.69, 0.35, 1.43, -0.08, -0.0, -0.49, 0.23, -0.76, -0.59, -0.56, -0.46, 0.37, -0.61, -0.56, -0.61, -0.06, 0.17, 0.41, -0.61, 0.28, 1.07, -1.45, 0.59, 0.52, -0.97, -0.12, -0.24, 0.48, -1.01, 1.01, -1.35, 2.6, -1.48, -0.4, -0.62, -0.17, -0.97], "report": "Means over 128 cells, each ± its standard error. Learned potentials melted, quenched and relaxed them, and r²SCAN relaxed their middles further.\nThreshold shift from the blank: −0.12 ± 0.07 V. Single cells scatter by 0.84 V, with quartiles of −0.67, −0.22 and +0.42 V.\nThat is a dipole of −0.04 ± 0.03 D for each added cation, counted positive where the hafnia's side is positive.\nFrom the stack with no layer, the shift would be +0.14 ± 0.08 V. The check against measurements didn't settle which zero is better. The two zeros give opposite signs here.\nFormal ionic charges on the same atoms, with no electronic screening, would give +0.29 ± 0.35 V from the blank.\nIn 4 of the cells, HSE06 at fixed atoms moves the shift by +0.03 ± 0.03 V. That isn't included.\nMeasured with Sc alone, in other stacks: −0.05 V for a whole film of its oxide, with fixed charge taken out (Adachi et al., ECS Transactions 11(4), 157, 2007).\nNo measured shift was compared for W.\nSc: effective coordination number 4.8, with Sc–O bonds of 2.07 Å. Of its oxygens, 28% also bind Si and 49% Hf. Its depths have a standard deviation of 2.2 Å.\nW: effective coordination number 4.4, with W–O bonds of 1.83 Å. Of its oxygens, 15% also bind Si and 48% Hf. Its depths have a standard deviation of 1.5 Å.\nAgainst the stack with no layer, Si–O–Si bridges change by −0.2 ± 0.2 a cell, and oxygens on just one Si by +0.4 ± 0.3. Against the blank, whose HfO₂ itself opens about two bridges, they change by +1.8 ± 0.2 and −3.7 ± 0.4.\nThickness added to the stack with no layer: +3.28 ± 0.03 Å. The melt was held 3.16 Å taller, by an assumed 43.5 Å³ for each added cation with its oxygen, so this thickness mostly repeats an input.\nGap of the whole slab: 4.09 ± 0.04 eV, against 5.09 in the blank. It is r²SCAN's mean of 3.02 eV, plus the 1.08 eV that HSE06 adds in 4 of the cells.\nIn r²SCAN the highest filled state lies 95% on O, with 44% in the two unmelted outer layers. In r²SCAN the lowest empty state lies 53% on W, 38% on O, with 2% in the two unmelted outer layers. A state's shares are as our DFT code divides it among the atoms, and another division would give other shares.\nEnergy to take in a cation from Sc₂O₃ (space group 206, relaxed in r²SCAN in VASP) and WO₃ (space group 14, relaxed in r²SCAN in VASP): +0.09 ± 0.03 eV. It includes what the fast quench leaves in the glass.\nr²SCAN's root mean square force on the melted atoms was 0.19 eV/Å before it relaxed them. The largest force left in a cell has a median of 0.10 eV/Å, and is at most 1.68.", "run_times": ["melt and quench of 2 cells with the learned potential PET-MAD, 64 runs (170 atoms): 4,254 to 5,451 s each on 4 vCPUs (AMD EPYC).", "r²SCAN relaxation in our DFT code, 128 runs (170 atoms): 150 to 1,060 s each on 16 vCPUs (AMD EPYC, Intel Xeon).", "HSE06 single point in our DFT code, 4 runs (170 atoms): 448 to 1,343 s each on 16 vCPUs (AMD EPYC, Intel Xeon)."]}